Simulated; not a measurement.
{"formula": "Ba2YbCu3O7", "space_group": "Pmmm", "property": "surface energy and work function", "of": {"face": "(0 1 1)", "termination": "half a plane of O, with O at 0.44 Å and Cu at 0.52 Å beneath it as cut"}, "method": {"name": "r²SCAN on a slab", "program": "dft", "known_error": "In our r²SCAN tests on four faces of Fe and Ni, work functions were 0.25 to 1.0 eV too low, and Fe's mean surface energy matched measurement; other magnets' are untested."}, "notes": ["The slab was started in the crystal's magnetic order, and no other was tried at the face.", "Its f electrons can settle in other orbitals than the crystal's, which isn't checked directly. In our tests that moved a metal's surface energy by about 0.1 J/m², and made an oxide's far too high.", "The surface stress is rough: in our test on one face of a metal, it went from 0.8 to 1.9 N/m with the mesh and the thickness.", "The moments are sizes, for each element's outermost atoms, however deep those lie. Each is within a sphere whose radius is about 0.4 of its atom's shortest bond, so a change in that bond at the face changes the value by that alone.", "The cut leaves half of one plane on each side, and a face that ends in a whole plane can have very different values.", "The cut breaks 17.2 Ba–O (2.72 to 3.00 Å), 6.4 Cu–O (1.93 to 1.95 Å) and 4.3 Yb–O (2.38 Å) bonds per nm², for the two new faces together.", "The slab is bare and stoichiometric. A learned potential (PET-OMat) chose its cut and starting positions, from which r²SCAN relaxed it. A reconstruction may have been missed, and no other thickness was tried.", "The values leave out spin–orbit coupling.", "The remaining notes are on the crystal's structure and ground state.", "r²SCAN binds trivalent Yb too weakly, by about 0.6 eV for each Yb atom beyond its usual error, and divalent YbCl₂ by 0.4, in our tests against measurement. It also puts Yb's filled 4f levels too high, which narrows the gap of a compound of divalent Yb or closes it. r²SCAN binds monovalent Cu in oxides too weakly against divalent Cu and the metal, by about 0.1 eV for each Cu atom in our test against measurement. So it makes Cu₂O unstable against CuO and Cu, though the real one is stable.", "r²SCAN can give a metal moments that are too large, or that the real one lacks, and can choose the wrong order."], "caution": "The crystal's structure or ground state is in some doubt; see the notes after the results.", "structure": {"cell": {"a": 3.801, "b": 3.858, "c": 11.616}, "sites": [["Ba", "2q", 0, 0, 0.3173], ["Yb", "1a", 0, 0, 0], ["Cu", "1h", 0.5, 0.5, 0.5], ["Cu", "2t", 0.5, 0.5, 0.1427], ["O", "1d", 0.5, 0, 0.5], ["O", "2r", 0, 0.5, 0.1197], ["O", "2s", 0.5, 0, 0.12], ["O", "2t", 0.5, 0.5, 0.3406]], "relaxed_in": "r²SCAN", "starting_structure": "a calculated one from the Open Quantum Materials Database", "slab": {"atoms": 78, "thickness_A": 11.0, "surface_cell": {"a": 7.6, "b": 12.82, "gamma": 107.2}}}, "values": {"surface_energy_J_per_m2": 1.15, "work_function_eV": 4.32, "tensile_surface_stress_averaged_over_directions_N_per_m": 1.8, "outer_atoms_move_out_from_slab_middle_A": {"O": -0.12}, "moment_within_spheres_of_topmost_atoms_μB": {"Cu": 0.47, "Yb": 0.86}, "their_moment_within_spheres_in_the_crystal_μB": {"Cu": 0.41, "Yb": 0.88}}, "ground_state": {"method": "r²SCAN", "program": "dft", "energy_above_hull_meV_per_atom": 9, "magnetic_order": "antiferromagnetic"}, "notes_on_the_results": {"notes": ["Another cut of this face gives 1.24 J/m², as the mean of its two sides.", "Another cut of this face gives 1.13 J/m², as the mean of its two sides.", "The remaining notes are on the crystal's structure and ground state.", "With an open 4f shell on Yb, the crystal may really have a gap: in our tests r²SCAN left none in NaYbS₂, to which HSE06 gave 2.2 eV.", "Spin–orbit coupling takes the ground state's density of states at the Fermi level from 0.20 to 0.13 per eV per atom."]}, "run_times": {"this_property": ["The learned potential PET-OMat, first guess at the structure, which DFT may not use (26 atoms): 12 s on 4 vCPUs (AMD EPYC).", "The learned potential PET-OMat, screening and relaxations of candidate slabs, 4 runs: from 44 s (at most 96 atoms, 1 face) to 3.6 min (at most 127 atoms, 5 faces) on 16 vCPUs (AMD EPYC), summing to 8.7 min.", "r²SCAN relaxation in a fixed cell, 5 runs (spin-polarised, cell with vacuum): from 1.7 min (26 atoms, 49 k-points, 5 steps) to 15 min (78 atoms, 15 k-points, 7 steps) on 16 vCPUs (AMD EPYC), summing to 50 min.", "r²SCAN single point, 8 runs (spin-polarised): from 1.9 min (26 atoms, 100 k-points, cell with vacuum) to 17 min (78 atoms, 40 k-points, cell with vacuum) on 16 vCPUs (AMD EPYC), summing to 71 min.", "Together these used 35 vCPU-hours.", "These runs were for 5 cuts of its faces together."]}}